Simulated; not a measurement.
{"formula": "La3Cu2Zn2P4", "space_group": "P-3m1", "property": "relaxed structure and formation energy", "method": {"name": "r²SCAN", "program": "dft", "known_error": "On compounds other than oxides and halides in our tests, it missed measured formation enthalpies by 0.06 eV per atom and volumes by 1.6% on average. Its competing phases and elements may have used any of our builds. Put on one zero, their energies agreed within 0.13 meV per atom in nine of ten, but about one magnetic run in fifty ended in another state."}, "notes": ["A learned potential took the relaxation's first steps, and DFT finished it. No distortion of lower symmetry was looked for, except any that an order of spins or orbitals brings, so the crystal may be unstable against one.", "The hull is built from a list of measured and predicted phases of these elements, in the same method. Most of those were relaxed by a learned potential and then loosely by DFT, which in a few left the potential's cell as it was.", "In our tests the cohesive energies of 22 transition metals missed by 0.4 eV per atom on average, and a compound carries its elements' errors in proportion.", "The states at the Fermi level are averaged over about 0.1 eV.", "A label such as La1 counts that element's sites, in the structure's order.", "Our list of phases has no other structure of this formula, so none was compared."], "values": {"formation_energy_eV_per_atom": -1.01, "energy_above_hull_meV_per_atom": 87, "cohesive_energy_eV_per_atom": 4.29, "band_gap_eV": 0.0, "states_at_fermi_level_per_eV_per_atom": 0.66, "unenhanced_sommerfeld_coefficient_mJ_per_K2_per_mol_of_atoms": 1.56, "density_g_per_cm3": 6.04, "volume_Å3_per_atom": 19.96, "magnetic_order": "none", "dimensions_of_bonding": 3, "is_polar": false, "nearest_neighbours_Å": {"Cu–P": 2.33, "Zn–P": 2.41, "La–P": 3.05, "La–Cu": 3.14}, "neighbours": {"La1": "6 Cu at 3.16 Å, 6 P at 3.18 Å and 6 La at 4.03 Å [LaP₆ octahedron, angles 79 to 101°]", "La2": "6 P (3 at 3.05 and 3 at 3.12 Å), 3 Cu at 3.14 Å, 3 Zn at 3.49 Å and 6 La at 4.03 Å [LaP₆ octahedron, angles 80 to 98°]", "Cu": "3 P at 2.33 Å and 6 La (3 at 3.14 and 3 at 3.16 Å) [CuP₃ trigonal plane]", "Zn": "4 P (3 at 2.41 and 1 at 2.52 Å), 3 Zn at 3.00 Å and 3 La at 3.49 Å [ZnP₄ tetrahedron, angles 105 to 113°]", "P1": "4 Zn (3 at 2.41 and 1 at 2.52 Å) and 3 La at 3.05 Å", "P2": "3 Cu at 2.33 Å and 6 La (3 at 3.12 and 3 at 3.18 Å)"}, "lowest_mixture_of_other_formulas": [{"formula": "LaCuZnP2", "space_group": "P3m1", "share_of_atoms": 0.455, "formation_energy_eV_per_atom": -0.912, "structure_is_by_analogy": true}, {"formula": "LaP", "space_group": "Fm-3m", "share_of_atoms": 0.364, "formation_energy_eV_per_atom": -1.823, "structure_is_from": "the Materials Project"}, {"formula": "Cu5Zn8", "space_group": "I-43m", "share_of_atoms": 0.124, "formation_energy_eV_per_atom": -0.126, "structure_is_from": "the Materials Project"}, {"formula": "Cu3Zn", "space_group": "Pm-3m", "share_of_atoms": 0.057, "formation_energy_eV_per_atom": -0.076, "structure_is_by_analogy": true}], "energy_above_that_mixture_meV_per_atom": 87}, "structure": {"cell": {"a": 4.033, "c": 15.585}, "sites": [["La", "1a", 0, 0, 0], ["La", "2c", 0, 0, 0.2724], ["Cu", "2d", "1/3", "2/3", 0.137], ["Zn", "2d", "1/3", "2/3", 0.5606], ["P", "2d", "1/3", "2/3", 0.3991], ["P", "2d", "1/3", "2/3", 0.8612]], "relaxed_in": "r²SCAN", "before_relaxation": {"source": "a calculated one from the Alexandria database", "space_group": "P-3m1", "cell": {"a": 4.058, "c": 15.505}, "sites": [["La", "1a", 0, 0, 0], ["La", "2c", 0, 0, 0.2722], ["Cu", "2d", "1/3", "2/3", 0.1359], ["Zn", "2d", "1/3", "2/3", 0.5614], ["P", "2d", "1/3", "2/3", 0.3976], ["P", "2d", "1/3", "2/3", 0.861]]}}, "notes_on_the_results": {"notes": ["Through its 6 P, La1 shares faces with 2 La, edges with 6 La and 6 Cu, and corners with 12 La (La–P–La 137°) and 6 Cu. Through its 6 P, La2 shares a face with 1 La, edges with 6 La, 3 Cu and 3 Zn, and corners with 6 La (La–P–La 137°), 3 Cu and 6 Zn. Through its 3 P, Cu shares edges with 6 La, and corners with 6 La and 6 Cu (Cu–P–Cu 120°). Through its 4 P, Zn shares edges with 3 La and 3 Zn, and corners with 6 La and 6 Zn (Zn–P–Zn 113°).", "The formation energy is relative to double hcp La, fcc Cu, hcp Zn and black P (measured enthalpies usually start from red P or else from white P, which lies higher).", "No lower state came from starting with parallel or opposed spins."]}, "run_times": {"relaxation_and_ground_state": ["The learned potential PET-MAD, first guess at the structure, which DFT may not use (11 atoms): 9 s on 4 vCPUs (AMD EPYC).", "r²SCAN single point, 9 runs (11 atoms): from 6 s (225 k-points, light settings) to 23 s (72 k-points, spin-polarised) on 4 vCPUs (AMD EPYC), summing to 1.9 min.", "r²SCAN single point, 4 runs (22 atoms, spin-polarised, light settings): from 20 s (144 k-points) to 29 s (150 k-points) on 16 vCPUs, summing to 96 s.", "r²SCAN relaxation (11 atoms, 225 k-points, 4 steps): 17 s on 16 vCPUs (Intel Xeon).", "r²SCAN single point with band energies (11 atoms, 225 k-points, bands at 155 k-points): 13 s on 16 vCPUs (AMD EPYC).", "Together these used 42 vCPU-minutes."]}}